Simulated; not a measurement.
{"formula": "C9H11N3O2S", "space_group": "P-1", "property": "refractive index and optical absorption", "method": {"name": "r²SCAN+rVV10 by independent particles, moved to HSE06's gap, without excitons, local fields, phonons or spin–orbit coupling", "program": "dft", "known_error": "In our tests on three crystals of molecules or rare-gas atoms the refractive index was 6 to 9% too high, partly because their relaxed cells are denser than the measured ones."}, "notes": ["Local fields, which are strong in a molecule or a molecular ion, would lower the index most along its bonds, and can halve the birefringence, though they hardly changed a carbonate's.", "The onsets rest on HSE06's gap, which is too narrow in such crystals, and leave out excitons, which lower a real edge and so take back much of that error, or reverse it. In our two tests, that gap lay 0.3 and 0.4 eV above the measured edge of absorption.", "Coordinates of k are in the reciprocal axes of the conventional cell.", "The remaining notes are on the crystal's structure and ground state.", "In a crystal of molecules, the gap in r²SCAN+rVV10 was typically 35 to 45% narrower than by G₀W₀ in our tests."], "values": {"refractive_index_at_long_wavelengths": 1.91, "electronic_permittivity": 3.72, "refractive_index_at_589_nm": 2.02, "refractive_index_at_589_nm_by_polarisation": {"at 38° from b": 1.56, "at 37° from c": 1.98, "at 53° from b": 2.53}, "birefringence_at_long_wavelengths": 0.728, "birefringence_at_589_nm": 0.961, "abbe_number": 7.9, "onset_of_direct_absorption_at_1_per_μm_eV": 2.96, "onset_above_band_gap_eV": 0.15, "onset_of_direct_absorption_at_10_per_μm_eV": 3.11, "direct_absorption_at_589_nm_per_μm": 0, "efficiency_of_an_ideal_solar_cell_0.5_μm_thick_by_direct_absorption_percent": 4.8}, "structure": {"cell": {"a": 5.933, "b": 8.365, "c": 10.289, "alpha": 79.1, "beta": 73.94, "gamma": 81.18}, "sites": [["C", "2i", 0.0409, 0.44, 0.2255], ["C", "2i", 0.0522, 0.3584, 0.3545], ["C", "2i", 0.2076, 0.0572, 0.1618], ["C", "2i", 0.202, 0.5501, 0.1529], ["C", "2i", 0.2283, 0.3834, 0.4127], ["C", "2i", 0.3451, 0.9607, 0.3691], ["C", "2i", 0.3816, 0.5756, 0.21], ["C", "2i", 0.3922, 0.4905, 0.34], ["C", "2i", 0.4416, 0.3162, 0.8599], ["H", "2i", 0.076, 0.7265, 0.5904], ["H", "2i", 0.0915, 0.5823, 0.8214], ["H", "2i", 0.1215, 0.1535, 0.9828], ["H", "2i", 0.1215, 0.2398, 0.5856], ["H", "2i", 0.1906, 0.0156, 0.4382], ["H", "2i", 0.3125, 0.6992, 0.992], ["H", "2i", 0.3289, 0.8307, 0.3766], ["H", "2i", 0.308, 0.3073, 0.8074], ["H", "2i", 0.5023, 0.9721, 0.3996], ["H", "2i", 0.4691, 0.4899, 0.6165], ["H", "2i", 0.5246, 0.0924, 0.182], ["O", "2i", 0.1815, 0.6307, 0.0287], ["O", "2i", 0.2506, 0.3057, 0.5379], ["N", "2i", 0.2499, 0.1421, 0.0336], ["N", "2i", 0.3713, 0.0437, 0.23], ["N", "2i", 0.4341, 0.2335, 0.9806], ["S", "2i", 0.0515, 0.0253, 0.7732]], "relaxed_in": "r²SCAN+rVV10", "starting_structure": "a measured one from the Crystallography Open Database"}, "ground_state": {"method": "r²SCAN+rVV10", "program": "dft", "energy_above_hull_meV_per_atom": 226, "magnetic_order": "none"}, "notes_on_the_results": {"notes": ["Every transition is moved up by 0.75 eV, which makes the least direct gap 2.93 eV, as in HSE06. The band gap in HSE06 is 2.80 eV, and without phonons nothing is absorbed between the two.", "The transition across r²SCAN+rVV10's least direct gap, at the zone-boundary point k = (0, 0.5, 0.5), is forbidden or nearly so: its Kane energy 2|p|²/m is under 0.01 eV. The first transition at that point whose mean Kane energy is 1 eV or more lies 0.83 eV higher.", "Some polarisation reaches 1 per μm at 2.93 eV, and at 4.08 eV all of them do, a spread of 1.15 eV. The first polarisation lies at 43° from b and the last at 38° from b, 81° apart.", "Up to 10 eV, the mean ε₂, smoothed by 0.1 eV, has 6 peaks, of which the lowest in energy and the most prominent are 4.2 at 3.3 eV, 4.8 at 3.9 eV, 2.9 at 6.2 eV and 2.6 at 6.8 eV.", "The mean indices, the absorption, its onsets and the efficiency are from n and k averaged over the three principal polarisations, whose permittivities are the eigenvalues of the complex tensor. The electronic permittivity is the mean of those eigenvalues in the static limit, and so needn't be the mean index squared.", "Sunlight (AM1.5G) offers 3.1 mA/cm² above the band gap of 2.80 eV, of which a film 500 nm thick on a mirror, with no reflection at its front, absorbs 2.1 by direct transitions. With only the radiative loss of a perfect absorber with that gap, a film's efficiency would be 4.8%."]}, "run_times": {"this_property": ["HSE06 single point with band energies (52 atoms, 24 k-points, bands at 4 k-points): 45 s on 32 vCPUs (Intel Xeon).", "r²SCAN+rVV10 single point with independent-particle optics (52 atoms, 40 k-points, 200 bands, k·p interpolation between the k-points): 1.9 min on 16 vCPUs (Intel Xeon).", "r²SCAN+rVV10 single point with independent-particle optics (52 atoms, 40 k-points, 1 k-point for the optics, 67 empty bands): 24 s on 16 vCPUs (Intel Xeon).", "Together these used 60 vCPU-minutes."]}}